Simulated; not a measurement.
{"formula": "Mn3Ir", "space_group": "Pm-3m", "property": "relaxed structure and ground state", "method": {"name": "BLYP", "program": "dft", "in_general": "The crystal is relaxed with density functional theory in a plane-wave PAW code, using BLYP, a GGA functional, with spin. DFT starts from a learned potential's guess (PET-MAD or PET-OMat) where that lies near the starting structure, and from the starting structure too where the guess goes far. A few collinear magnetic orders are tried wherever a moment survives, and the relaxation keeps the starting symmetry unless such an order lowers it. All this is at 0 K, for perfectly ordered crystals, without zero-point energy, spin–orbit coupling, a Hubbard U or long-range dispersion forces."}, "caution": "Some of these results are doubtful; see the notes after them.", "structure": {"cell": {"a": 3.746}, "sites": [["Mn", "3c", 0, 0.5, 0.5], ["Ir", "1a", 0, 0, 0]], "relaxed_in": "BLYP", "starting_structure": "a calculated one from the Alexandria database", "before_relaxation": {"space_group": "Pm-3m", "cell": {"a": 3.694}, "sites": [["Mn", "3c", 0, 0.5, 0.5], ["Ir", "1a", 0, 0, 0]]}}, "values": {"volume_Å3_per_atom": 13.14, "density_g_per_cm3": 11.28, "formation_energy_eV_per_atom": -0.195, "band_gap_eV": 0.0, "magnetic_order": "ferrimagnetic", "net_spin_moment_μB_per_formula_unit": 1.6, "largest_atomic_spin_moment_μB": 2.8}, "notes_on_the_results": {"notes": ["Relaxed Mn₃Ir: space group Pm-3m, 4 atoms in the primitive cell, 13.14 Å³ per atom, 11.28 g/cm³", "Neighbours: Mn has 8 Mn at 2.65 Å and 4 Ir at 2.65 Å [cuboctahedron]. Ir has 12 Mn at 2.65 Å [cuboctahedron]. The shortest Ir–Ir distance is 3.75 Å.", "Formation energy: −0.195 eV per atom, from α-Mn (space group I-43m, taken as ferrimagnetic, unlike the real metal) and fcc Ir (space group Fm-3m).", "Magnetism: ferrimagnetic, with a net moment of 1.60 μB per formula unit (μ₀M = 0.355 T). Spins are opposed in 2/3 of the Mn–Mn pairs at 2.65 Å and in none at 3.75 Å. The moments within atomic spheres, whose radii are about 0.4 of each atom's shortest bond and so grow with it, are Mn 2.17 and −2.80; Ir 0.03 μB.", "This is the lowest state found from 19 collinear starts. On one structure close to the final one, rougher runs with fewer k-points give the states these energies in meV per Mn, by the share of Mn–Mn pairs that are opposed: this order (2/3 at 2.65 Å and none at 3.75 Å), −259; 2/3 at 2.65 Å and 1/3 at 3.75 Å, −174; half at 2.65 Å and 2/3 at 3.75 Å, −119; half at 2.65 Å and all at 3.75 Å, −116; parallel (1.1 μB on Mn), 0. With each relaxed and with the full k-points, this state lies 221 meV per Mn below parallel spins. The list leaves out further states, from −115 up.", "By our own fit to the orders' energies, the Mn–Mn pairs at 2.65 Å favour opposed spins, yet this order has 1/3 of them parallel. So a non-collinear order, which this search leaves out, is likely to be lower.", "Band gap (BLYP): none, so it is a metal. The density of states at the Fermi level, averaged over about 0.1 eV, is 0.87 per eV per atom. Its spin polarisation is 32%, in favour of the minority spin."], "on_the_method": {"caveats": ["Its ground state is ferrimagnetic by opposed spins, unequal in size or number, on sites that are all alike in the starting structure."]}}, "run_times": {"this_calculation": ["BLYP single point, 23 runs: from 4 s (4 atoms, 256 k-points, spin-polarised) to 19 s (8 atoms, 432 k-points, spin-polarised, light settings) on 4 vCPUs (AMD EPYC), summing to 3.3 min.", "BLYP relaxation, 6 runs (spin-polarised): from 6 s (4 atoms, 686 k-points, 2 steps) to 47 s (8 atoms, 384 k-points, 9 steps) on 4 vCPUs, summing to 2.4 min.", "BLYP relaxation, 2 runs (4 atoms, 3,888 k-points, spin-polarised): 9 s (5 steps) and 16 s (6 steps) on 16 vCPUs.", "BLYP single point, 2 runs (4 atoms, 256 k-points, spin-polarised): 4 to 17 s each on 4 vCPUs (AMD EPYC).", "BLYP single point with band energies (4 atoms, 3,888 k-points, bands at 356 k-points, spin-polarised): 14 s on 4 vCPUs (AMD EPYC).", "Together these used 32 vCPU-minutes."]}}